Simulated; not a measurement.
{"formula": "Fe2CrAl", "space_group": "P4mm", "property": "relaxed structure and formation energy", "method": {"name": "r²SCAN", "program": "dft", "known_error": "On magnetic metals in our tests, it missed measured formation enthalpies by 0.08 eV per atom and volumes by 2% on average. Its competing phases and elements may have used any of our builds. Put on one zero, their energies agreed within 0.13 meV per atom in nine of ten, but about one magnetic run in fifty ended in another state."}, "notes": ["A learned potential took the relaxation's first steps, and DFT finished it. No distortion of lower symmetry was looked for, except any that an order of spins or orbitals brings, so the crystal may be unstable against one.", "The hull is built from a list of measured and predicted phases of these elements, in the same method. Most of those were relaxed by a learned potential and then loosely by DFT, which in a few left the potential's cell as it was.", "In our tests the cohesive energies of 22 transition metals missed by 0.4 eV per atom on average, and a compound carries its elements' errors in proportion.", "The states at the Fermi level are averaged over about 0.1 eV.", "r²SCAN puts the magnetic metals Cr, Fe and Co too low in energy beside many of their compounds, so one that has been made can seem unstable, most of all where that element is among its competing phases. In our tests, the formation energies of CoSb, Co₂P, Zr₂Co, HfCo₂, FeGe, FeSi and Cr₃Si lay about 0.1 to 0.2 eV per atom above measured ones, but those of Pt's alloys with Cr or Fe (CrPt₃, FePt, FePt₃ and Fe₃Pt) lay about as far below.", "r²SCAN can give a metal moments that are too large, or that the real one lacks, and can choose the wrong order."], "values": {"formation_energy_eV_per_atom": 0.027, "energy_above_hull_meV_per_atom": 198, "cohesive_energy_eV_per_atom": 4.08, "band_gap_eV": 0.0, "states_at_fermi_level_per_eV_per_atom": 0.43, "unenhanced_sommerfeld_coefficient_mJ_per_K2_per_mol_of_atoms": 1.01, "density_g_per_cm3": 6.41, "volume_Å3_per_atom": 12.36, "magnetic_order": "antiferromagnetic", "kind_of_order_is_decided_in_this_method": true, "net_moment_μB_per_formula_unit": 0.0, "dimensions_of_bonding": 3, "is_polar": true, "nearest_neighbours_Å": {"Fe–Cr": 2.42, "Fe–Al": 2.51}, "neighbours": {"Fe": "4 Cr (2 at 2.42 and 2 at 2.63 Å), 4 Al (2 at 2.51 and 2 at 2.54 Å) and 4 Fe at 2.87 Å", "Cr": "8 Fe (4 at 2.42 and 4 at 2.63 Å), 4 Al at 2.88 Å and 2 Cr at 3.00 Å", "Al": "8 Fe (4 at 2.51 and 4 at 2.54 Å) and 4 Cr at 2.88 Å"}, "shortest_distances_of_other_pairs_Å": {"Al–Al": 3.0}, "lowest_mixture_of_other_formulas": [{"formula": "Fe3Al", "space_group": "R-3m", "share_of_atoms": 0.5, "formation_energy_eV_per_atom": -0.188, "structure_is_from": "our own calculations"}, {"formula": "Cr4Al", "space_group": "I4/m", "share_of_atoms": 0.312, "formation_energy_eV_per_atom": -0.113, "structure_is_from": "Alexandria"}, {"formula": "Fe2Al", "space_group": "P-3m1", "share_of_atoms": 0.188, "formation_energy_eV_per_atom": -0.227, "structure_is_from": "Alexandria"}], "energy_above_that_mixture_meV_per_atom": 198}, "measured": ["Measured on Fe2CrAl (Fm-3m): saturation moment per atom 0.3952 μB (2 K, SQUID).", "Measured on Fe2CrAl (L2_1, Fm-3m): saturation moment per atom 0.417 μB.", "Measured on Fe2CrAl (L21, Fm-3m): saturation moment per atom 0.417 μB (4.2 K)."], "structure": {"cell": {"a": 4.061, "c": 2.997}, "sites": [["Fe", "2c", 0.5, 0, 0], ["Cr", "1a", 0, 0, 0.4413], ["Al", "1b", 0.5, 0.5, 0.5101]], "relaxed_in": "r²SCAN", "before_relaxation": {"source": "a calculated one from the Alexandria database", "space_group": "P4/mmm", "cell": {"a": 4.004, "c": 2.826}, "sites": [["Fe", "2e", 0, 0.5, 0.5], ["Cr", "1a", 0, 0, 0], ["Al", "1c", 0.5, 0.5, 0]]}}, "notes_on_the_results": {"notes": ["The crystal's relaxation began in space group P4/mmm with 4 atoms in the primitive cell, and didn't keep that symmetry.", "The formation energy is relative to ferromagnetic bcc Fe, antiferromagnetic bcc Cr and fcc Al.", "Another structure of this formula, one from the Materials Project in space group Fm-3m, lies 21 meV per atom below the crystal. That structure has a formation energy of 0.006 eV per atom and 12.1 Å³ per atom, and is listed with 4 atoms in its primitive cell. On its own mesh of k-points, that structure's gap is zero in r²SCAN. The Materials Project or the COD lists a sample in that space group."]}, "run_times": {"relaxation_and_ground_state": ["The learned potential PET-OMat, first guess at the structure, which DFT may not use (4 atoms): 8 s on 4 vCPUs (AMD EPYC).", "r²SCAN single point, 28 runs: from 7 s (4 atoms, 686 k-points, light settings) to 48 s (8 atoms, 448 k-points, spin-polarised, light settings) on 4 vCPUs (Intel Xeon), summing to 7.2 min.", "r²SCAN relaxation, 2 runs (4 atoms, spin-polarised): 25 s (800 k-points, 5 steps) and 33 s (784 k-points, 9 steps) on 4 vCPUs (Intel Xeon).", "r²SCAN relaxation, 5 runs (spin-polarised): from 11 s (8 atoms, 400 k-points, 8 steps) to 37 s (8 atoms, 8×8×8 k-mesh, 10 steps) on 16 vCPUs (Intel Xeon), summing to 99 s.", "r²SCAN single point with band energies (8 atoms, 864 k-points, bands at 209 k-points, spin-polarised): 11 s on 16 vCPUs (AMD EPYC).", "Together these used 63 vCPU-minutes."]}}